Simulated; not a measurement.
{"formula": "SnSe", "space_group": "Pnma", "property": "core-level shift in X-ray photoemission", "of": {"line": "Se 3d", "reference": "2H-NbSe₂, in space group 194"}, "method": {"name": "r²SCAN without spin–orbit coupling, with a core electron taken out of one atom in a supercell of 64 atoms, and the valence electrons relaxed (ΔSCF). Our own script subtracts the reference crystal's result", "program": "VASP 6.6.1, with our DFT code and pydefect 0.10.1 for a charged supercell's images", "known_error": "In our tests on 31 lines of mostly covalent crystals with a gap and no oxygen or halogen, it missed the measured shifts by 0.3 eV on average, usually too high, and by about 0.9 in diamond, AlN and ZnS, while in ionic oxides most shifts were about 1 eV too high."}, "notes": ["The hole leaves the supercell charged. The screening part includes a correction of +0.11 eV for its periodic images, with the electrons' permittivity of 14.2 to 16.2 that our DFT code gives in r²SCAN.", "Counted from the valence band's top, as the known error's measurements of such crystals are too, a shift tells as much of that top as of the atom's charge. Counted from the Fermi level, as most spectra are, the line would lie higher by up to that top's real distance from the conduction band. The top is r²SCAN's, whose error differs between kinds of state, so a small shift between two crystals with unlike tops may be the functional's.", "A positive shift is a higher binding energy than the reference's. The initial-state part is from the level's depth in the ground state, and the screening part is positive where the hole is screened less well than in the reference. Satellites, vibrations and surfaces are left out.", "The level's depth is from the crystal's own cell, and the screening part from two runs of the supercell with the same settings, with the hole and without. There the hole's atom is a species of its own, and the others may have softer PAW files.", "The reference was calculated at its measured structure."], "caution": "The crystal's structure or ground state is in some doubt; see the notes after the results.", "values": {"binding_energy_from_the_valence_band_top_eV": 53.45, "binding_energy_shift_eV": 0.35, "initial_state_part_eV": 0.17, "screening_part_eV": 0.18, "counted_from": "the valence band's top", "reference_counted_from": "the Fermi level"}, "structure": {"cell": {"a": 11.528, "b": 4.121, "c": 4.577}, "sites": [["Sn", "4c", 0.1179, 0.25, 0.1162], ["Se", "4c", 0.3536, 0.25, 0.0145]], "relaxed_in": "r²SCAN+rVV10", "starting_structure": "a calculated one from the Materials Project"}, "ground_state": {"method": "r²SCAN+rVV10", "program": "our DFT code", "energy_above_hull_meV_per_atom": 0, "magnetic_order": "none"}, "notes_on_the_results": {"notes": ["The remaining notes are on the crystal's structure and ground state.", "At its size, the gap in r²SCAN+rVV10 is typically 20 to 40% too narrow, by our tests, and can be under half the real one."]}, "run_times": {"this_property": ["Our DFT code, r²SCAN DFPT permittivity and Born charges with their ground state (8 atoms, 168 k-points, 440-point k-mesh for the density and further k-points of its own for the field's response): 94 s on 16 vCPUs (AMD EPYC).", "pydefect, image-charge correction: 2 s on 4 vCPUs (AMD EPYC).", "Its runs, timed or not, include those on its reference."]}}